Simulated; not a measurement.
{"fragment": "H", "formula": "H", "covered_by": "iPr-dad*, 2 in the cell, or 1.2 a nm²", "abbreviations": {"iPr-dad": "1,4-diisopropyl-1,4-diazabutadiene, C8H16N2"}, "face": "NiAl(110)", "about": "Part of a network of reactions for the thermal atomic layer deposition of NiAl on itself. The slab was cut from the crystal at rev-vdW-DF2's lattice (a = 2.881 Å), and is 6.2 Å thick, with its lowest 50% of atoms held and Al and Ni outermost. In rev-vdW-DF2 it had the lowest surface energy of 8 endings of 5 low-index faces that aren't polar, each in its smallest cell, at chemical potentials midway between those of the film's equilibria with its two neighbouring solids. In rev-vdW-DF2's tests of this slab with Cl, CO and an adatom, a finer k-mesh than the energies' moved an energy of adsorption by up to 0.02 eV (1.2%), a wider cell (where the site was the same) by 0.01 eV (1.1%), and more held layers by 0.04 eV (2.9%), where the percentages are of those energies' mean size.", "method": "Plane-wave PAW DFT in our DFT code. rev-vdW-DF2 made the structures and vibrations, from starts that learned potentials proposed, and r²SCAN+rVV10, optB88-vdW and RPBE are single points on those structures. optB88-vdW is close kin to rev-vdW-DF2, so their agreement shows little. RPBE has no dispersion, so it binds large fragments too weakly, to the slab and to each other. A star marks what is adsorbed. Energies are electronic, with no zero-point energy unless they say so. PET-MAD ran with D3 dispersion. The slab is Al56Ni56, with its lowest 56 atoms held, in a cell of 1.64 nm² by 25 Å, with a dipole correction. Its k-mesh is 2×2 shifted for structures and 3×3 for energies, which are extrapolated from a Gaussian smearing of 0.2 eV. Each energy had a search for lower electronic states. rev-vdW-DF2's also tested for a magnet, and the other methods have spin only where it found one. In a bond or a structure the slab's atoms are marked (s) and the layer's (l), and z is from the slab's highest atom under the layer alone. Atoms count as bonded within 1.22 times the sum of their covalent radii plus 0.1 Å, and hollows of different stacking aren't told apart. Wavenumbers are with the slab held still, so by the reduced mass the stretch of a bond to one of its atoms is too low, by up to about half where that atom is much the lighter. The layer is held still too, so the stretch of a heavy atom's bond to one of its light atoms can be several times too low. The layer's copies are spectators, and whatever the equation names is added to them. Every structure has that same count, which stay whole on the slab but are arranged anew, and its energy is taken against the layer alone, as its own search arranged it, which needn't be the lowest way. What is added can squeeze the spectators into the rest of a small cell, which can cost more than on a wide face at this coverage. Only a metal atom that is added, bare or in a complex, may bond to spectators, and not if one of its ligands is their like. Any other bond to one counts as another species, and so as another step. Whether such a layer would form, or last at a process's temperature, isn't tested here.", "the_layer_alone_in_rev-vdW-DF2": {"copies_by_their_bonds": {"C to 1 Ni; N to 1 Al; N to 1 Al and 1 Ni": 2}}, "known_errors": ["Against 9 binding energies of H, O and small molecules on Ru, Rh and Ir, derived from measurements, the mean absolute error was 0.33 eV (29% of the mean size) in rev-vdW-DF2, 0.49 (43%) in r²SCAN+rVV10, 0.33 (29%) in optB88-vdW and 0.29 (25%) in RPBE. In rev-vdW-DF2, all of them were too strong. RPBE's error is mostly that of NH₃ and two alkanes, which it binds too weakly or not at all. In rev-vdW-DF2, 7 differences between them of over 0.2 eV (0.61 on average) were 25% off, and 100% had the right sign. So rev-vdW-DF2 missed our pass mark (0.2 eV and 25%, with differences under 50% off and 85% right in sign). Trends between faces are barely tested. No measured case had a halogen, a precursor or a large ligand, or was on Mo or a compound.", "That check is of clean faces. Among spectators only two values were checked, water's binding among O on Ru and CO's barrier to burning among O on Rh (with 0.44 of a layer, against the measured 0.5), and the mean absolute error was 0.18 eV (20% of the mean size) in rev-vdW-DF2, 0.33 (37%) in r²SCAN+rVV10, 0.18 (21%) in optB88-vdW and 0.27 (30%) in RPBE. These are too few for a pass.", "A lower arrangement may exist. A fragment that is no step's reactant has seldom had such a start.", "Of 161 random states and tops on covered faces, a search twice as long from another seed found one lower by over 0.1 eV for 29 (18%), by 1.12 eV at most, and only a higher one for 25. It found one for 1 of the 2 that had none.", "In 14 random cases with no spin in the narrower cells, VASP's r²SCAN+rVV10 gave the saddles' heights over their two ends within 0.008 eV of this program's on average (1.0% of their mean size), and 0.04 eV at worst."], "search": "The learned potential PET-MAD relaxed 70 starts, and then 32 changes to the lowest. Some were set aside, as a spectator broke up (4 starts); it bonded to a spectator (2 starts). Another learned potential relaxed the lowest again. DFT relaxed 4 of the proposed structures.", "reaction": "0.5 H2(g) → H*", "its_energy_eV": {"covered": {"rev-vdW-DF2": -0.3, "r²SCAN+rVV10": -0.44, "optB88-vdW": -0.24, "RPBE": -0.17, "range": "0.27 eV, 94% of their mean size (0.20 eV without RPBE)", "signs": "agree"}, "clean": {"rev-vdW-DF2": -0.31, "r²SCAN+rVV10": -0.45, "optB88-vdW": -0.25, "RPBE": -0.18}}, "rise_from_the_clean_face_eV": {"rev-vdW-DF2": 0.01, "r²SCAN+rVV10": 0.01, "optB88-vdW": 0.01, "RPBE": 0.01, "range": "0.00 eV, of values near zero (0.00 eV without RPBE)", "signs": "too near zero to tell"}, "in_rev-vdW-DF2": {"bonded": "H to 2 Ni", "bonded_on_the_clean_face": "H to 1 Al and 2 Ni", "bonds_to_the_slab_Å": {"H1–Ni(s)": [1.69, 1.71]}, "bader_charge_e": -0.41, "work_function_eV": {"the_layer_alone": 3.62, "with_it": 3.61}, "wavenumbers_cm-1": "249 978 1089", "to_the_nearest_spectators_Å": ["H1–H(l) 2.47", "H1–H(l) 4.07"], "structure_Å": "H1 0.00 0.00 0.60; Ni(s) 1.23 0.68 -0.38; Ni(s) -1.04 -0.93 -0.36; H(l) 0.59 -0.94 2.80; H(l) -2.46 -2.52 2.64"}, "notes": ["Some of the clean face's values are from a cell of another width."], "run_times": ["a search for a fragment's layers with the learned potential PET-MAD (268 atoms): 5,467 s on 16 vCPUs (AMD EPYC).", "anneals by molecular dynamics, and relaxations with a learned potential, and not DFT (164 atoms): 91 s on one shared H100.", "relaxations with a learned potential, and not DFT, 2 runs (164 to 165 atoms): 1 to 2 s each on one shared H100.", "rev-vdW-DF2 relaxation of a slab in our DFT code, 8 runs (164 to 165 atoms): 261 to 652 s each on 16 vCPUs (AMD EPYC).", "rev-vdW-DF2 single point on a slab in our DFT code, with a search for lower electronic states, 5 runs (164 to 165 atoms): 64 to 855 s each on 16 vCPUs (AMD EPYC, Intel Xeon).", "a search for a fragment's poses with the learned potential PET-MAD (113 atoms): 78 s on 16 vCPUs (Intel Xeon).", "a search for a fragment's poses among spectators with the learned potential PET-MAD (165 atoms): 660 s on 16 vCPUs (Intel Xeon).", "r²SCAN+rVV10 single point on a slab in our DFT code, with a search for lower electronic states, 2 runs (164 to 165 atoms): 257 to 769 s each on 16 vCPUs (AMD EPYC, Intel Xeon).", "optB88-vdW single point on a slab in our DFT code, with a search for lower electronic states, 2 runs (164 to 165 atoms): 116 to 161 s each on 16 vCPUs (AMD EPYC, Intel Xeon).", "RPBE single point on a slab in our DFT code, with a search for lower electronic states, 2 runs (164 to 165 atoms): 72 to 100 s each on 16 vCPUs (AMD EPYC, Intel Xeon).", "rev-vdW-DF2 force constants of an adsorbate by finite differences in our DFT code (165 atoms): 503 s on 16 vCPUs (Intel Xeon)."]}